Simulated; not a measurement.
{"molecule": "CuF(NH2)", "what": "The cross section and rate for the ionisation of amidofluorocopper by electrons, with its polarisability, in the gas", "formula": "H2CuFN", "ligands": {"NH2": "amido"}, "about": "Each species is calculated as one molecule in vacuum, in its lowest form found. Molecules are chosen to fill series, and some have never been made.", "series": ["The ions of MF(NH2), in the gas", "The ions of Cu(NH2)X, in the gas", "The ions of CuFX, in the gas", "The ions of CuF₂₋ₙ(NH2)ₙ, in the gas"], "method": {"structure": "The lowest form found of the neutral, a doublet, from starts that the learned potential OrbMol-v2 proposed. It was relaxed in ωB97X-D3(BJ), in PySCF.", "cross_section": "The binary-encounter-Bethe (BEB) model of Kim and Rudd (Phys. Rev. A 50, 3954), a formula with no fitted constant, on the binding and kinetic energies of Hartree–Fock orbitals from PySCF 2.15.1. Those are in def2-TZVP. The level with the largest share (99%) of the orbital that ωB97X-D3(BJ)'s ion lacks is moved to ωB97M-V's vertical ionisation energy, as is any that lies above that, and the others keep Hartree–Fock's energies, which are often too deep. The rates depend strongly on those levels, so they're rougher than the peak. It's the total over all the ions that a collision gives, but leaves out excitation followed by autoionisation. Orbitals of like energies are listed together. Atoms beyond Ne have that basis uncontracted, and SBKJC core potentials, after Huo and Kim (Chem. Phys. Lett. 319, 576). Ionisation from those cores is left out.", "on_G₀W₀'s_levels": "The same sum, on ωB97X-D3(BJ)'s orbitals in that basis, with their binding energies from PySCF's G₀W₀ (density-fitted, by analytic continuation), and with no level moved. Each estimates a band of the photoelectron spectrum, without spin–orbit coupling, though beyond about 20 eV a real band often breaks up into satellites. Levels that DFT puts deeper than 40 eV only keep DFT's energies, and are marked so. A level's make-up is Löwdin's, in the free atoms' orbitals. Each spin has levels of its own, which only roughly stand for the ion's multiplets.", "dipole_and_polarisability": "ωB97M-V without its VV10 term, in PySCF, with all electrons in x2c-TZVPPall and diffuse functions. The polarisability is the electronic part alone, from the dipole in small static fields."}, "checks_against_measurements": ["On 1 measured peak cross section of a transition metal's compound, BEB on Hartree–Fock's levels is off by 0.30 Å² (2.0%), but that is too few to judge. BEB on G₀W₀'s levels is off by 9.7%.", "The rates, and the cross sections away from the peak, aren't checked.", "On 23 measured first photoelectron bands of transition metals' compounds (mostly closed shells), G₀W₀ is off by a mean of 0.25 eV (2.6%) and at most 0.7 eV, which passes the limit of 5% that was set beforehand. Their deeper levels aren't checked.", "On 16 measured polarisabilities (of hydrides, halides, three metallocenes and OsO4), ωB97M-V is off by a mean of 0.31 Å³ (3.6%), which passes the limit of 6% that was set beforehand, as do its trends. It had no case like this one, so this counts as unchecked."], "vertical_ionisation_energy_eV": {"ωB97M-V": 10.07, "PBE0-D3(BJ)": 10.0, "r²SCAN-D4": 10.13, "B2GP-PLYP-D3(BJ)": 9.82, "CCSD(T)": 10.08}, "Hartree–Fock_orbitals_[binding_eV,kinetic_eV,electrons]": [[10.7, 174.1, 1, "moved to the ionisation energy"], [11.3, 177.9, 2], [12.5, 141.9, 3], [13.8, 117.5, 1], [14.0, 222.6, 1], [14.0, 258.4, 1], [14.2, 125.5, 1], [14.3, 251.6, 2], [14.4, 122.7, 1], [14.8, 158.5, 1], [14.9, 194.7, 2], [17.3, 101.0, 1], [17.7, 78.4, 1], [18.5, 76.6, 1], [20.0, 40.9, 1], [20.6, 42.1, 1], [31.2, 50.1, 1], [34.3, 54.7, 1], [37.8, 105.4, 2], [92.7, 137.6, 6], [141.4, 72.3, 2], [426.3, 602.0, 2], [710.8, 1013.4, 2]], "BEB_cross_section_Å²": {"12 eV": 0.0539, "15 eV": 0.354, "20 eV": 1.25, "30 eV": 2.93, "50 eV": 4.81, "70 eV": 5.66, "100 eV": 6.13, "200 eV": 5.9, "500 eV": 4.19, "1000 eV": 2.77}, "its_peak": {"eV": 125, "Å²": 6.21}, "BEB_rate_coefficient_for_Maxwellian_electrons_m³_per_s": {"kT = 2 eV": {"value": 5.4e-17, "with_the_methods'_highest_and_lowest_ionisation_energies": [5.4e-17, 5.7e-17]}, "kT = 3 eV": {"value": 5.6e-16, "with_the_methods'_highest_and_lowest_ionisation_energies": [5.6e-16, 5.8e-16]}, "kT = 5 eV": {"value": 4.6e-15, "with_the_methods'_highest_and_lowest_ionisation_energies": [4.5e-15, 4.6e-15]}, "kT = 10 eV": {"value": 2.9e-14, "with_the_methods'_highest_and_lowest_ionisation_energies": [2.9e-14, 2.9e-14]}}, "on_G₀W₀'s_levels": {"G₀W₀_levels_[binding_eV,kinetic_eV,electrons,make-up]": [[10.7, 172.8, 1, "54% Cu 3d"], [10.8, 104.9, 1, "43% N 2p, 29% F 2p"], [11.1, 120.6, 1, "52% N 2p, 28% F 2p"], [11.1, 169.6, 1, "50% Cu 3d, 24% F 2p"], [11.3, 165.5, 1, "61% F 2p, 36% Cu 3d"], [11.6, 151.6, 1, "69% F 2p, 29% Cu 3d"], [12.2, 258.9, 2, "96% Cu 3d"], [12.5, 68.4, 1, "62% F 2p, 37% N 2p"], [12.6, 113.1, 1, "64% F 2p, 28% Cu 3d"], [12.7, 269.2, 1, "100% Cu 3d"], [12.8, 234.4, 1, "82% Cu 3d"], [13.2, 178.5, 1, "59% Cu 3d, 37% F 2p"], [13.4, 91.4, 1, "55% F 2p, 28% N 2p"], [13.4, 118.8, 1, "44% F 2p, 25% N 2p"], [13.5, 194.9, 1, "67% Cu 3d, 30% F 2p"], [14.1, 217.1, 1, "80% Cu 3d"], [16.0, 111.6, 2, "45% N 2p, 34% Cu 3d"], [17.8, 43.7, 2, "64% N 2p, 30% H 1s"], [27.2, 51.9, 1, "64% N 2s, 30% H 1s"], [28.0, 53.3, 1, "66% N 2s, 29% H 1s"], [33.4, 106.8, 2, "95% F 2s"], [81.4, 137.7, 6, "100% Cu 3p", "DFT's"], [125.3, 72.2, 2, "99% Cu 3s", "DFT's"], [393.4, 601.5, 2, "100% N 1s", "DFT's"], [671.1, 1012.9, 2, "100% F 1s", "DFT's"]], "BEB_cross_section_Å²": {"12 eV": 0.0969, "15 eV": 0.689, "20 eV": 1.94, "30 eV": 3.9, "50 eV": 6.0, "70 eV": 6.87, "100 eV": 7.3, "200 eV": 6.85, "500 eV": 4.77, "1000 eV": 3.13}, "its_peak": {"eV": 116, "Å²": 7.34}, "BEB_rate_coefficient_for_Maxwellian_electrons_m³_per_s": {"kT = 2 eV": 9.4e-17, "kT = 3 eV": 9.2e-16, "kT = 5 eV": 6.8e-15, "kT = 10 eV": 3.9e-14}, "agreement": "Its first level, at 10.73 eV, is 6% above ωB97M-V's vertical ionisation energy without its spin–orbit shift. Its peak is 18% above that on Hartree–Fock's levels, and its rate at kT = 3 eV is 63% above theirs."}, "in_ωB97M-V": {"dipole_moment_D": 5.02, "mean_polarisability_Å³": 6.34}, "atoms_in_ωB97X-D3(BJ)_Å": "Cu 0.000 0.000 0.000; F 1.658 -0.278 -0.493; N -1.668 0.279 0.489; H -2.488 -0.051 -0.005; H -1.960 0.798 1.309", "run_times": ["ωB97X-D3(BJ) relaxations of a neutral species, with its vibrations, and its single points in four functionals and with spin–orbit coupling, and its ions at that structure, its Hartree–Fock orbitals and its dipole in small fields, in PySCF (5 atoms): 334 s on 4 vCPUs (AMD EPYC).", "ωB97X-D3(BJ) single points of a neutral and its cation, with the neutral's Hartree–Fock orbitals and G0W0 levels, in PySCF (5 atoms): 55 s on 4 vCPUs (Intel Xeon)."]}